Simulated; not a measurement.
{"formula": "LiCoPaO4", "space_group": "Imma", "property": "relaxed structure and formation energy", "method": {"name": "r²SCAN+U (U = 2.3 eV on Co)", "program": "dft", "known_error": "On oxides and halides with a U in our tests, it missed measured formation enthalpies by 0.03 eV per atom and volumes by 1% on average."}, "notes": ["A learned potential took the relaxation's first steps, and DFT finished it. No distortion of lower symmetry was looked for, except any that an order of spins or orbitals brings, so the crystal may be unstable against one.", "The values with spin–orbit coupling rest on a further run, with no atom moved and the spins started along c. All the others leave it out. With Pa to Cm we haven't tested the coupling's effect on the formation energy against measurement, and it can differ much between functionals and between programs.", "The hull is built from a list of measured and predicted phases of these elements, in the same method. Most of those were relaxed by a learned potential and then loosely by DFT, which in a few left the potential's cell as it was.", "The energies of the metals with a U, and of O₂, F₂ and Cl₂, each have a shift that is fitted to measured formation enthalpies.", "A label such as O1 counts that element's sites, in the structure's order.", "The formation energy is relative to bcc Li, Co's fitted energy, tetragonal Pa and O₂'s fitted energy.", "Our list of phases has no other structure of this formula, so none was compared.", "Few compounds of Pa have been made, so a missing competing phase is likelier than usual.", "Protactinium has no stable isotope, so this crystal is radioactive.", "Its gap is called direct or indirect in the zone of the magnetic cell, which is twice as large as the crystal's primitive cell and folds its bands.", "In our tests on oxides, the gap in r²SCAN with a U missed measured ones by 0.5 eV on average, and was about as often too wide as too narrow.", "With spin–orbit coupling a gap in r²SCAN+U is usually too narrow, so it needn't be nearer the real one than the gap without.", "r²SCAN+U can choose the wrong magnetic order, or give one to a crystal that really has none."], "caution": "Some of these results are doubtful; see the notes after them.", "values": {"formation_energy_eV_per_atom": -2.739, "energy_above_hull_meV_per_atom": 115, "band_gap_eV": 3.06, "gap_is_direct": true, "least_direct_gap_eV": 3.06, "density_g_per_cm3": 6.58, "volume_Å3_per_atom": 13.01, "magnetic_order": "antiferromagnetic", "kind_of_order_is_decided_in_this_method": true, "net_moment_μB_per_formula_unit": 0.0, "formation_energy_with_spin_orbit_eV_per_atom": -2.753, "band_gap_with_spin_orbit_eV": 2.9, "dimensions_of_bonding": 3, "is_polar": false, "nearest_neighbours_Å": {"Li–O": 1.93, "Pa–O": 2.1, "Co–O": 2.12}, "neighbours": {"Li": "4 O (2 at 1.93 and 2 at 2.35 Å, the nearest two 118° apart) [LiO₄, with angles of 104, 118 and 123°]", "Co": "6 O (4 at 2.12 and 2 at 2.18 Å) [CoO₆ octahedron, angles 86 to 94°]", "Pa": "6 O (2 at 2.10 and 4 at 2.23 Å) [PaO₆ octahedron, angles 74 to 106°]", "O1": "1 Pa at 2.10 Å, 2 Co at 2.12 Å and 1 Li at 2.35 Å", "O2": "1 Li at 1.93 Å, 1 Co at 2.18 Å and 2 Pa at 2.23 Å"}, "shortest_distances_of_other_pairs_Å": {"Co–Co": 3.01, "Co–Pa": 3.15, "Li–Co": 3.51, "Pa–Pa": 3.56, "Li–Pa": 3.65, "Li–Li": 3.71}, "lowest_mixture_of_other_formulas": [{"formula": "LiPaO3", "space_group": "Cmcm", "share_of_atoms": 0.714, "formation_energy_eV_per_atom": -3.503, "structure_is_from": "our own calculations"}, {"formula": "CoO", "space_group": "P6_3mc", "share_of_atoms": 0.286, "formation_energy_eV_per_atom": -1.233, "structure_is_from": "the Materials Project"}], "energy_above_that_mixture_meV_per_atom": 115}, "structure": {"cell": {"a": 6.016, "b": 7.115, "c": 8.508}, "sites": [["Li", "4e", 0, 0.25, 0.6228], ["Co", "4c", 0.25, 0.25, 0.25], ["Pa", "4a", 0, 0, 0], ["O", "8h", 0, 0.0398, 0.2445], ["O", "8i", 0.2246, 0.25, 0.9945]], "relaxed_in": "r²SCAN+U (U = 2.3 eV on Co)", "before_relaxation": {"source": "a calculated one from the Alexandria database", "space_group": "Imma", "cell": {"a": 6.072, "b": 7.112, "c": 8.609}, "sites": [["Li", "4e", 0, 0.25, 0.6262], ["Co", "4c", 0.25, 0.25, 0.25], ["Pa", "4a", 0, 0, 0], ["O", "8h", 0, 0.0393, 0.2441], ["O", "8i", 0.2233, 0.25, 0.9938]]}}, "notes_on_the_results": {"notes": ["Through its 4 O, Li shares corners with 6 Co and 6 Pa. Through its 6 O, Co shares edges with 2 Co and 4 Pa, and corners with 6 Li. Through its 6 O, Pa shares edges with 4 Co and 2 Pa, and corners with 6 Li.", "The CoO in the mixture lies 4 meV per atom below its usual form, which is in space group Fm-3m (COD 1533087).", "Occupations of the d shells' natural orbitals, out of 1 for each spin, with U = 2.3 eV on Co: Co, majority 1.00 × 2, 0.99 × 3 and minority 0.99, 0.97, 0.14, 0.12, 0.04.", "The electrons with a U may settle in several states, and this is the lowest that a search found in this cell."]}, "run_times": {"relaxation_and_ground_state": ["The learned potential PET-OMat, first guess at the structure, which DFT may not use (14 atoms): 9 s on 4 vCPUs (Intel Xeon).", "r²SCAN+U single point, 13 runs: from 18 s (14 atoms, 48 k-points, light settings) to 2.3 min (28 atoms, 24 k-points, spin-polarised, light settings) on 4 vCPUs (Intel Xeon), summing to 13 min.", "r²SCAN+U single point, 4 runs (spin-polarised): from 50 s (14 atoms, 6×6×6 k-mesh) to 84 s (28 atoms, 108 k-points) on 16 vCPUs (Intel Xeon), summing to 4.4 min.", "r²SCAN+U search for the lowest filling of the orbitals, 3 runs (spin-polarised, light settings): from 42 s (28 atoms, 8 k-points) to 1.9 min (14 atoms, 16 k-points) on 4 vCPUs (Intel Xeon), summing to 3.8 min.", "r²SCAN+U relaxation, 2 runs (14 atoms, spin-polarised, 9 steps): 44 s (48 k-points) and 94 s (4×4×4 k-mesh) on 16 vCPUs (Intel Xeon).", "r²SCAN+U single point with band energies, 3 runs (28 atoms, spin-polarised): from 44 s (24 k-points, bands at 11 k-points) to 1.7 min (108 k-points, bands at 4 k-points) on 16 vCPUs (Intel Xeon), summing to 4.1 min.", "r²SCAN+U+SOC single point with band energies, 2 runs (28 atoms, 24 k-points): 3.5 min (bands at 11 k-points) and 26 min (with a search for the band edges over many further k-points) on 16 vCPUs (Intel Xeon).", "Together these used 12 vCPU-hours."]}}